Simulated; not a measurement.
{"formula": "Au3Sn2Sb", "space_group": "C2/c", "property": "plasma frequency and Fermi velocity", "method": {"name": "r²SCAN", "program": "The DFT code and BoltzTraP2 26.3.1", "known_error": "In our tests on 28 metals, its plasma frequencies missed the measured ones by 13% in the median and were mostly too high, most of all in the magnets Fe and FeSn, at 1.7 and 2.6 times the measured."}, "notes": ["BoltzTraP2 interpolated the bands from 11889 irreducible k-points. The sums over the Fermi surface are at 300 K, without spin–orbit coupling. The plasma frequency is Drude's, unscreened. All electrons are taken to have one mean free path λ, which isn't calculated. Correlations that make electrons heavier are left out."], "values": {"plasma_frequency_eV": 4.37, "rms_fermi_velocity_1e5_m_per_s": 7.11, "resistivity_times_mean_free_path_1e-16_ohm_m2": 19.4, "lowest_plasma_frequency_eV": 3.61, "highest_plasma_frequency_eV": 4.94, "resistivity_times_mean_free_path_along_best_axis_1e-16_ohm_m2": 16.0, "resistivity_times_mean_free_path_along_worst_axis_1e-16_ohm_m2": 26.7}, "structure": {"cell": {"a": 11.076, "b": 8.614, "c": 6.877, "beta": 112.34}, "sites": [["Au", "4e", 0, 0.1662, 0.25], ["Au", "8f", 0.1691, 0.3363, 0.0829], ["Sn", "8f", 0.1643, 0.0107, 0.0839], ["Sb", "4e", 0, 0.4856, 0.25]], "relaxed_in": "r²SCAN", "starting_structure": "a calculated one from the Alexandria database"}, "ground_state": {"method": "r²SCAN", "program": "dft", "energy_above_hull_meV_per_atom": 50, "magnetic_order": "none"}, "notes_on_the_results": {"notes": ["The plasma frequency is 4.94 eV at 3° from a, 4.45 at 3° from the normal to the ab plane and 3.61 along b, with a root mean square of 4.37. On their own k-mesh, these sums have 0.37 states per eV and atom at the Fermi level.", "The resistivity times λ is 16.0 × 10⁻¹⁶ Ω m² at 10° from a, 18.3 at 10° from the normal to the ab plane and 26.7 along b, with a harmonic mean of 19.4."]}, "run_times": {"this_property": ["r²SCAN single point with band energies, 27 runs (12 atoms, 144 k-points): from 17 s (bands at 84 k-points) to 65 s (bands at 991 k-points) on 16 vCPUs, summing to 17 min.", "BoltzTraP2, band interpolation and Boltzmann transport, 4 runs (12 atoms): from 4 s (5 bands, 84 irreducible k-points) to 13 s (6 bands, 1,506 irreducible k-points) on 4 vCPUs (Intel Xeon), summing to 29 s.", "BoltzTraP2, band interpolation and Boltzmann transport, 2 runs (12 atoms, 6 bands): 49 s (4,284 irreducible k-points) and 4.7 min (11,889 irreducible k-points) on 32 vCPUs (AMD EPYC).", "Together these used 7.5 vCPU-hours."]}}